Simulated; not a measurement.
{"formula": "AlSb", "space_group": "F-43m", "property": "relaxed structure and ground state", "method": {"name": "vdW-DF2", "program": "VASP 6.6.1", "in_general": "The crystal is relaxed with density functional theory in VASP, a plane-wave PAW code, using vdW-DF2, a nonlocal van der Waals functional, with spin. DFT starts from a learned potential's guess (PET-MAD or PET-OMat) where that lies near the starting structure, and from the starting structure too where the guess goes far. A few collinear magnetic orders are tried wherever a moment survives, and the relaxation keeps the starting symmetry unless such an order lowers it. All this is at 0 K, for perfectly ordered crystals, without zero-point energy, spin–orbit coupling or a Hubbard U. VASP gives the energies, forces and stresses, and our own optimiser moves the atoms and the cell, with the stress corrected for the finite cutoff."}, "structure": {"cell": {"a": 6.35}, "sites": [["Al", "4a", 0, 0, 0], ["Sb", "4c", 0.25, 0.25, 0.25]], "relaxed_in": "vdW-DF2", "starting_structure": "a measured one from the Crystallography Open Database", "before_relaxation": {"space_group": "F-43m", "cell": {"a": 6.126}, "sites": [["Al", "4a", 0, 0, 0], ["Sb", "4c", 0.25, 0.25, 0.25]]}}, "values": {"volume_Å3_per_atom": 32.0, "density_g_per_cm3": 3.86, "formation_energy_eV_per_atom": -0.355, "band_gap_eV": 0.68, "least_direct_gap_eV": 0.68, "magnetic_order": "none"}, "measured": ["Measured at an unlisted temperature: a = 6.135 Å (Wyckoff, Crystal Structures, volume 1, 1963; COD 9008832). The relaxed volume is 10.9% larger.", "The calculation began from the structure of COD 1010152 (Owen and Preston, Proceedings of the Physical Society of London, 1923, doi:10.1088/1478-7814/36/1/339)."], "notes_on_the_results": {"notes": ["Relaxed AlSb: space group F-43m, 2 atoms in the primitive cell, 32.00 Å³ per atom, 3.86 g/cm³", "Neighbours: Al has 4 Sb at 2.75 Å [tetrahedron]. Sb has 4 Al at 2.75 Å [tetrahedron].", "Formation energy: −0.355 eV per atom, from fcc Al (space group Fm-3m) and rhombohedral Sb (space group R-3m).", "Magnetism: no moments survive from a start with parallel spins.", "Band gap (vdW-DF2): 0.68 eV, direct, at Γ."]}, "run_times": {"this_calculation": ["VASP, vdW-DF2 single point, 2 runs (2 atoms): 11 s (7×7×7 k-mesh) and 29 s (4×4×4 k-mesh, spin-polarised, light settings) on 16 vCPUs (AMD EPYC).", "The learned potential PET-OMat, finite-difference Hessian to precondition DFT's relaxation (2 atoms): 9 s on 4 vCPUs (AMD EPYC).", "VASP, vdW-DF2 relaxation (2 atoms, 5×5×5 k-mesh, 3 steps): 23 s on 16 vCPUs (Intel Xeon).", "VASP, vdW-DF2 single point with band energies (2 atoms, 7×7×7 k-mesh, bands at 74 k-points): 28 s on 16 vCPUs (Intel Xeon).", "Together these used 25 vCPU-minutes."]}}